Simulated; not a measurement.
{"formula": "ZrFeNi4", "space_group": "F-43m", "property": "magnetic ground state among collinear orders", "method": {"name": "r²SCAN", "program": "dft", "known_error": "On metals of V to Ni other than oxides and halides in our tests, it told rightly whether a magnet has a net moment or is an antiferromagnet in 82 of 96, made strong magnets' net moments 14% too large on average, and gave moments to 13 of 22 that have no magnetic order. Its competing phases and elements may have used any of our builds. Put on one zero, their energies agreed within 0.13 meV per atom in nine of ten, but about one magnetic run in fifty ended in another state."}, "notes": ["The moments are spins alone, and a site's is that within a sphere whose radius is about 0.4 of its atom's shortest bond.", "Moments that are too large can reverse the polarisation's sign, as they do in iron.", "r²SCAN puts the magnetic metals Cr, Fe and Co too low in energy beside many of their compounds, so one that has been made can seem unstable, most of all where that element is among its competing phases.", "In our tests r²SCAN made most magnetic metals' net moments too large, a few by over half. A weak moment can be several times too large, and even a large one may not be real."], "caution": "Some of these results are doubtful; see the notes after them.", "values": {"magnetic_order": "ferromagnetic", "kind_of_order_is_decided_in_this_method": true, "net_moment_μB_per_formula_unit": 4.17, "magnetisation_T": 0.65, "site_moments_μB": {"Zr": -0.2, "Fe": 3.24, "Ni": 0.43}, "spin_polarisation_at_fermi_level_percent": -32, "list_of_orders": [{"order": "parallel spins", "energy_meV_per_magnetic_atom": 0}, {"order": "spins opposed in 1/4 of the Fe–Fe pairs at 4.74 Å and half at 6.70 Å", "energy_meV_per_magnetic_atom": 93}, {"order": "spins opposed in half of the Fe–Fe pairs at 4.74 Å and all at 6.70 Å", "energy_meV_per_magnetic_atom": 148}, {"order": "spins opposed in 2/3 of the Fe–Fe pairs at 4.74 Å and 1/3 at 6.70 Å", "energy_meV_per_magnetic_atom": 210}]}, "structure": {"cell": {"a": 6.702}, "sites": [["Zr", "4a", 0, 0, 0], ["Fe", "4c", 0.25, 0.25, 0.25], ["Ni", "16e", 0.6239, 0.6239, 0.6239]], "relaxed_in": "r²SCAN", "starting_structure": "a calculated one from the Alexandria database"}, "ground_state": {"method": "r²SCAN", "program": "dft", "energy_above_hull_meV_per_atom": 65}, "notes_on_the_results": {"notes": ["By their coarse meshes of k-points, the list's energies can be several meV off.", "The polarisation is averaged over about 0.1 eV, and is negative since it favours the minority spin.", "This is the lowest state found from seven collinear starts. The list's distances and energies, per Fe, are from rougher runs with fewer k-points, on the structure relaxed from parallel spins. With the two compared states relaxed and with the full k-points, the best other state of short period (spins opposed in half of the pairs at 4.74 Å and all at 6.70 Å) lies 133 meV per Fe higher. An order that turns over less often, as with two layers up and two down, or unevenly, as with one spin in four, lies closer to parallel spins, at +79 meV per Fe with the full k-points, but isn't counted as the best other state. The list leaves out further states, from +230 up."]}}